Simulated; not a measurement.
{"formula": "Rb2Cd2BiAs", "space_group": "P4mm", "property": "band gap", "method": {"name": "HSE06, without phonons or spin–orbit coupling, but for the values that name the coupling", "program": "dft", "known_error": "In our tests on 27 semiconductors to which it gave under 1 eV, HSE06 missed the measured gap by 0.2 eV on average."}, "notes": ["The change that spin–orbit coupling makes to the gap is from HSE06 made self-consistent with it.", "In our tests on 16 gaps under 4 eV, HSE06 with the coupling was 0.2 eV narrower than measured on average, and it can be 1 eV narrower in an ionic crystal."], "caution": "Some of these results are doubtful; see the notes after them.", "values": {"band_gap_eV": 0.38, "gap_type": "indirect", "valence_top_at": "Z", "conduction_bottom_at": "Γ", "least_direct_gap_eV": 0.44, "least_direct_gap_at": "Γ", "band_gap_with_spin_orbit_eV": 0.0}, "structure": {"cell": {"a": 4.771, "c": 8.431}, "sites": [["Rb", "1a", 0, 0, 0], ["Rb", "1b", 0.5, 0.5, 0.303], ["Cd", "2c", 0.5, 0, 0.6727], ["Bi", "1a", 0, 0, 0.4578], ["As", "1b", 0.5, 0.5, 0.8584]], "relaxed_in": "r²SCAN+rVV10", "starting_structure": "a calculated one from the Open Quantum Materials Database"}, "ground_state": {"method": "r²SCAN+rVV10", "program": "dft", "energy_above_hull_meV_per_atom": 22, "band_gap_eV": 0.16, "band_gap_with_spin_orbit_eV": 0.0, "magnetic_order": "none"}, "notes_on_the_results": {"notes": ["With the coupling, any gap is under 0.05 eV."]}, "run_times": {"this_property": ["HSE06 single point (6 atoms, 72 k-points): 14 s on 16 vCPUs (Intel Xeon).", "HSE06 single point with band energies (6 atoms, 72 k-points, bands at 3 k-points): 32 s on 16 vCPUs (Intel Xeon).", "HSE06+SOC single point (6 atoms, 72 k-points): 2.8 min on 16 vCPUs (Intel Xeon).", "Together these used 57 vCPU-minutes."]}}